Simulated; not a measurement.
{"material": "amorphous Al₅₉P₂₃Si₁₈ oxide", "nominal_atomic_percent": {"Al": 20.92, "O": 64.54, "P": 8.16, "Si": 6.38}, "how_its_cells_were_made": "The learned potential PET-MAD-S 1.6 cooled 6 melts of about 97 atoms (starting temperature 3400 to 4500 K) at 75 to 99 K/ps, with its pressure corrected to DFT's, to 45% of their starting temperature, and then to 300 K in a few ps. VASP, in r²SCAN+rVV10 without spin, then relaxed each glass's atoms and volume at 0 K. Springs kept the hot anions from pairing. So fast a quench leaves more disorder than a real glass has, and the composition may really crystallise or unmix.", "cell": "Number 1 of 6. One cell's values scatter about the glass's.", "atoms_in_the_cell": {"Al": 20, "O": 62, "P": 8, "Si": 6}, "structure": {"method": "A learned potential's quench, last relaxed in r²SCAN+rVV10 by our DFT code.", "cubic_cell_side_angstrom": 10.632, "positions_angstrom": {"Al": [[6.35, 3.69, 1.54], [6.42, 3.42, 9.21], [7.0, 1.5, 3.98], [7.39, 0.69, 1.46], [9.66, 5.03, 9.92], [8.37, 9.05, 3.5], [2.01, 4.05, 4.36], [1.49, 6.21, 0.01], [10.59, 7.09, 7.52], [5.7, 10.22, 6.21], [1.5, 9.38, 7.23], [0.79, 3.36, 1.39], [8.0, 1.14, 7.15], [6.39, 7.32, 5.3], [5.0, 5.16, 6.81], [3.87, 0.65, 8.03], [5.08, 8.66, 8.97], [7.56, 8.45, 7.83], [1.73, 1.51, 3.74], [7.0, 6.11, 10.18]], "O": [[4.76, 6.62, 5.23], [2.94, 8.19, 3.93], [6.17, 10.43, 0.55], [10.21, 0.75, 9.18], [2.62, 10.17, 8.14], [7.03, 4.31, 0.05], [1.0, 10.23, 5.82], [6.63, 7.78, 9.17], [7.33, 7.8, 4.01], [0.02, 6.5, 5.87], [6.52, 8.65, 6.46], [5.22, 1.88, 4.19], [0.5, 4.79, 0.42], [0.09, 1.1, 4.14], [9.55, 3.16, 9.7], [0.38, 1.82, 0.61], [4.83, 3.75, 5.75], [2.64, 0.15, 3.39], [0.73, 3.96, 5.47], [4.7, 9.79, 4.87], [0.05, 6.03, 8.88], [0.53, 7.54, 0.59], [7.24, 2.21, 8.25], [7.45, 4.56, 2.67], [4.8, 4.48, 1.86], [1.59, 3.07, 2.94], [8.25, 2.77, 4.22], [8.02, 5.27, 8.83], [9.42, 5.02, 4.04], [2.7, 5.53, 4.03], [8.24, 10.09, 8.07], [3.46, 1.91, 9.11], [9.03, 4.59, 6.57], [3.82, 0.79, 0.75], [9.19, 8.99, 10.19], [9.16, 8.53, 2.06], [5.39, 6.43, 0.36], [9.41, 9.66, 4.83], [5.25, 2.66, 10.56], [4.55, 9.57, 2.25], [3.23, 5.52, 7.08], [2.74, 3.05, 0.58], [5.29, 10.2, 8.03], [8.7, 6.48, 0.25], [2.88, 2.5, 4.91], [4.4, 1.33, 6.48], [4.22, 9.13, 10.43], [8.59, 1.17, 0.31], [6.67, 2.09, 2.17], [2.95, 5.98, 1.08], [2.62, 6.52, 9.32], [9.66, 3.41, 2.17], [4.65, 6.79, 2.67], [5.48, 4.58, 8.36], [1.83, 7.61, 7.22], [10.6, 8.96, 8.02], [8.72, 7.21, 7.37], [7.61, 0.01, 3.07], [4.24, 7.63, 7.85], [6.98, 0.74, 5.74], [9.62, 1.01, 6.39], [6.71, 5.91, 6.45]], "P": [[4.39, 2.38, 5.34], [10.29, 0.18, 5.29], [9.82, 1.8, 10.31], [4.7, 10.13, 0.84], [3.78, 2.22, 10.56], [8.69, 3.9, 3.24], [4.42, 5.89, 1.42], [2.98, 6.77, 7.9]], "Si": [[8.09, 5.66, 7.28], [3.67, 9.62, 3.68], [10.18, 5.03, 5.5], [9.62, 9.88, 8.96], [3.7, 6.76, 4.01], [9.6, 7.84, 0.71]]}}, "density": {"method": "The volume that VASP's r²SCAN+rVV10 gave after the learned potential's quench.", "known_error": "It was 4% from the measured density (root mean square) in 45 oxide glasses and dense films.", "g_per_cm3": 2.69}, "thermal_conductivity": {"method": "Calculated by the harmonic theory of Allen and Feldman, in r²SCAN+rVV10 without spin, by our plane-wave PAW DFT code. That relaxed the cell's atoms again at its volume, to 0.003 eV/Å, and found its force constants by perturbation theory, at 500 eV and Γ. They were interpolated to 4×4×4 wavevectors, with the long-ranged forces of the Born charges. A mode's diffusivity sums its couplings to the others by the heat flux, and we gave that sum's delta function a Gaussian's standard deviation of 1.6 meV, which is four spacings of the lower half of the modes. The modes have Bose–Einstein statistics, and the structure is frozen at every temperature. Anharmonicity, the long free paths of sound waves, any electrons' heat and a film's interfaces are left out.", "known_error": "It usually reads low, and it failed its check on films. For about 55 bulk oxide glasses at room temperature, it gave a median 0.8 of the measured value, and 0.65 to 1.1 for eight in ten. About a quarter of those were measured as diffusivities, which we multiplied by our own heat capacities. For 19 oxide and nitride films the median was 0.8 too, but that range was 0.5 to 1.6, and it predicted the changes between one laboratory's films no better than assuming none. In–Zn and In–Ga–Zn oxides read 0.45 to 0.75, and no oxide of Hf or Zr could be checked. Other temperatures are nearly unchecked, and the cold values can be much lower still, as Si₃N₄'s was at 100 K.", "at_300_k_w_per_m_k": 1.01, "along_x_y_and_z_at_300_k_w_per_m_k": [1.02, 0.99, 1.04], "by_temperature_w_per_m_k": {"100 K": 0.468, "150 K": 0.677, "200 K": 0.827, "250 K": 0.935, "300 K": 1.01, "400 K": 1.12, "500 K": 1.19, "600 K": 1.23}}, "dielectric_response": {"method": "Perturbation theory in r²SCAN+rVV10 by our DFT code, on a shifted 2×2×2 mesh, with the ions' part from the harmonic modes at Γ. One soft mode can dominate that part in a cell.", "known_error": "These weren't themselves checked against measurements. In 356 oxide cells both constants were a median 2% above those of a method in VASP, whose static constant erred by about 25% against measured oxides. That one was 1.6 to 1.8 times too high for five of nine films with much La or Zr, and only 0.4 to 0.6 of the four highest measured constants, those of Nb₂O₅, SrTa₂O₆, LaLuO₃ and a bismuth borate.", "electronic_dielectric_constant": 2.45, "static_dielectric_constant": 6.82, "mean_born_charges_e": {"Al": 2.8, "O": -1.67, "P": 3.56, "Si": 3.2}}, "run_times": ["r²SCAN+rVV10 relaxation, perturbation theory with a field and Allen–Feldman sums in our DFT code (96 atoms): 496 s on 16 vCPUs (AMD EPYC)."]}